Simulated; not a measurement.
{"material": "amorphous SiO₂/largely crystalline HfO₂ with an oxide layer of La, at 10.9×10¹⁴ cations/cm²", "family": "thinner and thicker dipole layers between amorphous silica and largely crystalline hafnia", "design": {"dopant": "La", "codopant": null, "share": 50, "cations": 12}, "added_cations_1e14_per_cm2": {"La": 10.88}, "method": "Learned potentials made this structure. NEP89 quenched the two films, and PET-MAD relaxed them, and then, with every mass set to 25 u, melted the middle of the stack at 5000 K, held it at 3200 K for 4.5 ps, cooled it to 1400 K in 9 ps and then to 100 K, and relaxed it. r²SCAN at 500 eV (PAW, Γ point, dipole correction) then relaxed it for up to 12 steps, towards 0.12 eV/Å. Atoms tagged 0 stayed where the potentials put them, and those tagged 2 moved as one body. The undoped stacks' and crystalline oxides' values were calculated beforehand in the DFT code, with the same PAW files. A threshold shift is the vacuum step of a blank, which is the same stack with a layer of HfO₂, less this stack's. The blank's layer has as many cations as this one. What HSE06 adds to the blank is taken from a blank with eight. No cell was tested for whether bonds still join the silica to the hafnia.", "check_against_measurements": "At this dose the method failed its check. With La, Al and Y, mean shifts from the blank were 0.37 V off, where predicting no shift gives 0.29, though the three came out in the measured order. From the stack with no layer, which wasn't the check's zero, they were 0.20 V off. The measured values were interpolated or scaled from other doses, and the other elements and quantities are unchecked at this one. Measured with La alone, in other stacks: −55 mV for each 10¹⁴/cm² (Suarez-Segovia et al., IEEE Electron Device Letters), and −0.35 V from a cap of unknown dose (Sato et al., VLSI Symposium 2008).", "limits": "There is no silicon channel, gate metal or fixed charge, and the layer was put at the interface by hand. The potentials have no explicit long-range electrostatics. PET-MAD's energies favour large dipoles more than r²SCAN's do, so it probably exaggerates differences between layers. The slab's free faces can set its gap. The melt's height is fixed by an assumed volume for each oxide, which the added thickness mostly repeats.", "note": "This is one small glass. Its step scatters from glass to glass by 0.6 to 1.2 V, depending on the layer, so only the mean of many is a prediction. A state's shares are as the DFT code divides it among the atoms, and another division would give other shares.", "zero_of_the_shifts": "The blank only adds HfO₂ to HfO₂, which should shift nothing, yet its vacuum step lies 0.41 ± 0.05 V from that of the stack with no layer, for an unknown cause. So the zero of these shifts is unsure by about that much, and those from the blank were mostly more negative than the measured ones.", "threshold_shift_of_all_cells_V": {"mean": -0.911, "standard_error": 0.063, "cells": 128, "mean_from_the_stack_with_no_layer": -0.501}, "r2SCAN": {"vacuum_step_hafnia_less_silica_eV": -0.561, "slab_gap_eV": 3.963, "highest_filled_state_shares": {"O": 0.96, "Si": 0.0, "Hf": 0.04, "La": 0.0}, "lowest_empty_state_shares": {"O": 0.46, "Si": 0.02, "Hf": 0.06, "La": 0.46}, "threshold_shift_V": -1.761, "largest_force_left_eV_per_angstrom": 0.087, "dopants": {"La": {"effective_coordination_number": 5.58, "oxygen_bond_angstrom": 2.45, "share_of_its_oxygens_on_Si": 0.19, "share_of_its_oxygens_on_Hf": 0.79}}, "Si_O_Si_bridges": 44, "oxygens_on_one_Si": 8, "O_O_bonds": 0}, "structure_from_the_learned_potentials": {"cell_angstrom": [10.5, 10.5, 31.0], "elements": "O O O O O Si Si O Si Si Si Si O O O O O O Si O O O Si O Si Si O Si Si O O O O O O Si O O O O Si O O O O Si Si Si O O O Si Si Si O O O O O O O Si O O O Si O O Si Si O O Hf Hf O Hf Hf O Hf O O O O O Hf O O O O Hf O O Hf Hf Hf Hf Hf O Hf O O Hf Hf O O O O O O O O Hf O O Hf O Hf O O O O O Hf O O Hf O O O O O Hf O O O O Hf O Hf O O O Hf O O La La O O O O La O O O La O La O La O O La O O O La O La La O La O La", "tags": "111000101010110100111100010011000101110011101011010100111101110001110000212121122211121111122121111122212111222222222221211111122122211121121222111111111111111111111111111111", "positions_angstrom": [[7.309, 0.771, 9.748], [0.852, 7.932, 9.358], [8.318, 0.142, 12.908], [3.056, 2.138, 5.29], [9.836, 2.84, 7.582], [6.588, 8.017, 8.539], [9.376, 7.802, 13.348], [6.633, 6.939, 7.335], [2.482, 8.2, 9.219], [5.746, 5.693, 6.847], [5.512, 5.373, 12.414], [9.728, 3.36, 6.028], [9.326, 9.88, 10.5], [9.961, 6.834, 18.761], [7.892, 8.933, 8.384], [5.208, 4.893, 16.851], [4.562, 0.267, 6.457], [6.863, 2.815, 7.522], [7.703, 6.631, 10.901], [2.147, 3.01, 11.28], [2.723, 0.455, 11.519], [6.589, 7.434, 10.042], [1.737, 2.535, 6.123], [1.404, 1.349, 7.199], [3.181, 6.99, 6.702], [0.085, 6.529, 9.754], [0.522, 5.616, 8.531], [4.098, 9.515, 7.323], [9.595, 10.343, 12.021], [4.841, 9.153, 12.026], [2.936, 9.624, 8.475], [5.341, 8.984, 8.213], [10.031, 4.957, 6.153], [0.31, 0.985, 12.115], [1.696, 6.51, 6.301], [1.512, 1.519, 11.084], [2.873, 8.142, 10.771], [2.635, 2.62, 13.741], [3.284, 7.019, 8.337], [5.412, 4.876, 8.208], [4.219, 0.168, 12.207], [0.763, 1.533, 9.655], [6.926, 5.352, 11.557], [1.871, 3.975, 6.892], [4.531, 4.036, 12.365], [6.883, 3.196, 5.928], [0.693, 5.468, 12.726], [2.945, 3.664, 12.563], [3.531, 8.483, 6.201], [10.309, 9.084, 12.847], [0.426, 2.668, 5.167], [3.808, 7.853, 12.048], [5.512, 3.273, 8.322], [0.095, 1.511, 8.155], [8.96, 6.46, 9.881], [8.314, 7.47, 12.161], [0.565, 5.918, 11.183], [0.008, 4.168, 13.356], [6.562, 4.777, 5.798], [5.313, 1.09, 11.55], [7.42, 2.453, 11.942], [8.444, 10.25, 9.168], [9.449, 0.382, 8.057], [4.343, 6.039, 6.122], [8.344, 2.953, 5.32], [6.541, 1.816, 10.773], [5.725, 2.874, 9.849], [4.627, 6.522, 11.704], [0.892, 5.282, 6.993], [4.426, 1.811, 6.08], [4.299, 2.592, 7.504], [5.72, 2.302, 5.232], [7.431, 1.85, 25.403], [2.663, 1.117, 18.714], [2.178, 0.706, 25.822], [7.04, 8.063, 21.757], [3.93, 1.857, 25.402], [4.162, 5.035, 19.657], [4.144, 0.869, 21.649], [2.175, 5.96, 25.83], [0.428, 3.11, 23.823], [9.178, 8.4, 25.771], [5.632, 4.47, 22.221], [8.608, 7.147, 21.023], [2.502, 8.871, 20.426], [5.683, 0.706, 25.825], [6.069, 1.965, 20.944], [10.189, 4.586, 16.785], [2.168, 4.604, 22.15], [7.616, 0.463, 21.081], [6.801, 0.365, 15.164], [0.426, 5.635, 24.015], [3.926, 7.11, 25.4], [3.956, 5.578, 21.561], [9.179, 9.768, 24.293], [7.517, 1.8, 13.915], [7.481, 3.668, 21.741], [3.999, 10.458, 19.922], [8.964, 4.935, 18.603], [5.486, 6.987, 21.174], [9.176, 5.958, 25.833], [0.428, 1.853, 25.403], [5.68, 9.771, 24.297], [3.385, 0.26, 16.802], [5.678, 5.962, 25.829], [2.235, 4.089, 15.899], [0.142, 4.483, 19.791], [0.887, 2.014, 18.66], [7.431, 0.385, 24.005], [5.678, 3.148, 25.777], [9.179, 3.145, 25.785], [2.177, 9.774, 24.293], [2.175, 8.401, 25.766], [0.427, 8.361, 23.813], [7.429, 7.107, 25.402], [0.427, 0.388, 24.007], [9.178, 4.517, 24.31], [7.438, 3.108, 23.824], [5.674, 8.402, 25.772], [8.895, 0.336, 19.55], [3.929, 8.362, 23.814], [5.826, 9.968, 22.132], [0.4, 3.422, 15.217], [1.798, 9.733, 18.636], [8.706, 2.081, 21.514], [9.267, 8.7, 19.576], [0.677, 1.509, 15.62], [7.433, 8.357, 23.815], [3.927, 5.634, 24.017], [4.716, 8.049, 16.259], [3.932, 0.388, 24.009], [5.678, 4.522, 24.307], [2.18, 3.148, 25.777], [7.148, 8.982, 19.931], [9.22, 4.557, 22.24], [1.408, 8.918, 15.821], [0.426, 7.109, 25.399], [9.368, 9.228, 17.596], [2.956, 8.753, 17.19], [9.177, 0.701, 25.823], [8.698, 9.663, 22.097], [7.43, 5.634, 24.016], [2.175, 4.521, 24.306], [3.93, 3.11, 23.82], [8.531, 7.967, 14.694], [7.233, 4.703, 15.702], [5.709, 3.341, 18.851], [2.602, 7.061, 21.272], [3.174, 7.874, 13.516], [2.203, 6.715, 16.991], [2.576, 10.091, 22.08], [10.216, 7.406, 16.542], [0.497, 8.604, 20.606], [6.054, 2.961, 14.649], [7.741, 6.168, 17.485], [6.116, 8.953, 14.56], [2.851, 2.095, 20.674], [5.697, 6.967, 18.693], [7.911, 3.263, 17.764], [0.573, 2.747, 21.344], [7.422, 4.637, 19.966], [3.714, 7.993, 18.924], [1.691, 10.392, 14.261], [0.067, 6.696, 13.633], [3.678, 2.679, 17.929], [4.083, 0.275, 13.818], [2.052, 4.618, 18.213], [8.84, 2.77, 14.993], [9.485, 1.133, 17.497], [4.085, 2.218, 15.58], [2.304, 5.161, 12.945], [3.602, 6.059, 15.228], [5.786, 5.848, 13.946], [0.28, 6.427, 21.6]]}, "structure_after_r2SCAN": {"cell_angstrom": [10.5, 10.5, 31.0], "elements": "O O O O O Si Si O Si Si Si Si O O O O O O Si O O O Si O Si Si O Si Si O O O O O O Si O O O O Si O O O O Si Si Si O O O Si Si Si O O O O O O O Si O O O Si O O Si Si O O Hf Hf O Hf Hf O Hf O O O O O Hf O O O O Hf O O Hf Hf Hf Hf Hf O Hf O O Hf Hf O O O O O O O O Hf O O Hf O Hf O O O O O Hf O O Hf O O O O O Hf O O O O Hf O Hf O O O Hf O O La La O O O O La O O O La O La O La O O La O O O La O La La O La O La", "tags": "111000101010110100111100010011000101110011101011010100111101110001110000212121122211121111122121111122212111222222222221211111122122211121121222111111111111111111111111111111", "positions_angstrom": [[7.277, 0.743, 9.684], [0.814, 7.971, 9.255], [8.421, 0.205, 12.89], [3.056, 2.138, 5.29], [9.836, 2.84, 7.582], [6.588, 8.017, 8.539], [9.387, 7.805, 13.277], [6.633, 6.939, 7.335], [2.449, 8.206, 9.194], [5.746, 5.693, 6.847], [5.507, 5.438, 12.275], [9.728, 3.36, 6.028], [9.343, 9.901, 10.479], [9.94, 6.884, 18.664], [7.892, 8.933, 8.384], [5.239, 4.941, 16.651], [4.562, 0.267, 6.457], [6.863, 2.815, 7.522], [7.719, 6.625, 10.836], [2.139, 3.096, 11.171], [2.884, 0.591, 11.296], [6.589, 7.458, 10.036], [1.737, 2.535, 6.123], [1.404, 1.349, 7.199], [3.181, 6.99, 6.702], [0.06, 6.576, 9.7], [0.522, 5.616, 8.531], [4.098, 9.515, 7.323], [9.673, 10.361, 11.988], [4.85, 9.206, 11.772], [2.936, 9.624, 8.475], [5.341, 8.984, 8.213], [10.031, 4.957, 6.153], [0.44, 0.949, 12.057], [1.696, 6.51, 6.301], [1.582, 1.572, 11.01], [2.764, 8.147, 10.762], [2.754, 2.63, 13.592], [3.284, 7.019, 8.337], [5.412, 4.876, 8.208], [4.291, 0.217, 12.081], [0.758, 1.566, 9.63], [6.931, 5.339, 11.447], [1.871, 3.975, 6.892], [4.541, 4.104, 12.2], [6.883, 3.196, 5.928], [0.703, 5.49, 12.642], [2.974, 3.717, 12.444], [3.531, 8.483, 6.201], [10.34, 9.063, 12.778], [0.426, 2.668, 5.167], [3.846, 7.896, 11.931], [5.512, 3.273, 8.322], [0.095, 1.511, 8.155], [8.938, 6.47, 9.772], [8.356, 7.447, 12.08], [0.546, 6.002, 11.128], [0.035, 4.15, 13.19], [6.562, 4.777, 5.798], [5.549, 1.135, 11.739], [7.637, 2.524, 11.734], [8.448, 10.245, 9.157], [9.449, 0.382, 8.057], [4.343, 6.039, 6.122], [8.344, 2.953, 5.32], [6.624, 1.835, 10.723], [5.67, 2.807, 9.835], [4.624, 6.56, 11.518], [0.892, 5.282, 6.993], [4.426, 1.811, 6.08], [4.299, 2.592, 7.504], [5.72, 2.302, 5.232], [7.374, 1.98, 25.166], [2.639, 1.164, 18.464], [2.121, 0.836, 25.586], [6.955, 8.191, 21.54], [3.874, 1.986, 25.166], [4.104, 5.113, 19.437], [4.103, 1.0, 21.414], [2.118, 6.09, 25.594], [0.371, 3.24, 23.587], [9.121, 8.529, 25.535], [5.58, 4.586, 21.991], [8.553, 7.303, 20.854], [2.464, 8.972, 20.258], [5.626, 0.836, 25.589], [6.004, 2.08, 20.732], [10.137, 4.658, 16.59], [2.112, 4.699, 21.91], [7.559, 0.581, 20.857], [6.601, 0.544, 14.985], [0.369, 5.765, 23.779], [3.869, 7.24, 25.164], [3.904, 5.67, 21.344], [9.122, 9.897, 24.057], [7.506, 1.887, 13.726], [7.43, 3.79, 21.518], [3.964, 10.559, 19.708], [8.926, 4.984, 18.424], [5.43, 7.081, 20.971], [9.119, 6.088, 25.596], [0.37, 1.982, 25.167], [5.623, 9.901, 24.061], [3.32, 0.251, 16.522], [5.621, 6.092, 25.593], [2.204, 4.124, 15.717], [0.092, 4.504, 19.586], [0.894, 2.103, 18.36], [7.374, 0.514, 23.768], [5.621, 3.278, 25.541], [9.122, 3.274, 25.549], [2.12, 9.903, 24.057], [2.118, 8.531, 25.53], [0.37, 8.491, 23.577], [7.372, 7.237, 25.166], [0.37, 0.518, 23.771], [9.121, 4.647, 24.074], [7.381, 3.237, 23.588], [5.617, 8.532, 25.536], [8.887, 0.438, 19.358], [3.872, 8.492, 23.577], [5.771, 10.095, 21.899], [0.38, 3.463, 15.076], [1.775, 9.787, 18.43], [8.645, 2.208, 21.272], [9.229, 8.81, 19.423], [0.626, 1.544, 15.434], [7.376, 8.486, 23.579], [3.87, 5.764, 23.78], [4.746, 8.076, 16.16], [3.875, 0.518, 23.773], [5.621, 4.652, 24.071], [2.123, 3.277, 25.541], [7.096, 9.101, 19.714], [9.156, 4.679, 22.006], [1.389, 8.87, 15.662], [0.369, 7.239, 25.163], [9.34, 9.289, 17.433], [2.939, 8.759, 17.044], [9.12, 0.831, 25.587], [8.645, 9.804, 21.868], [7.373, 5.764, 23.78], [2.118, 4.65, 24.07], [3.873, 3.24, 23.584], [8.506, 7.983, 14.594], [7.288, 4.811, 15.495], [5.677, 3.425, 18.637], [2.565, 7.166, 21.082], [3.344, 7.919, 13.446], [2.238, 6.725, 16.885], [2.512, 10.238, 21.857], [10.187, 7.428, 16.436], [0.469, 8.742, 20.419], [6.086, 3.14, 14.349], [7.778, 6.252, 17.279], [6.036, 9.008, 14.46], [2.799, 2.196, 20.4], [5.68, 7.025, 18.494], [7.872, 3.319, 17.596], [0.524, 2.814, 21.157], [7.358, 4.782, 19.745], [3.726, 8.099, 18.782], [1.732, 10.418, 14.211], [0.05, 6.671, 13.593], [3.713, 2.67, 17.668], [4.078, 0.22, 13.68], [2.023, 4.597, 18.05], [8.804, 2.81, 14.852], [9.45, 1.18, 17.289], [4.262, 2.171, 15.37], [2.318, 5.207, 12.846], [3.619, 6.038, 15.127], [5.789, 5.966, 13.782], [0.239, 6.507, 21.344]]}, "run_times": ["melt and quench of 2 cells with the learned potential PET-MAD, 64 runs (174 atoms): 2,395 to 6,739 s each on 4 vCPUs (AMD EPYC, Intel Xeon).", "r²SCAN relaxation, 128 runs (174 atoms): 139 to 1,175 s each on 16 vCPUs (AMD EPYC, Intel Xeon).", "HSE06 single point, 4 runs (174 atoms): 492 to 1,382 s each on 16 vCPUs (AMD EPYC, Intel Xeon)."]}